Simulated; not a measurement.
{"formula": "Ca2Sn3O8", "space_group": "C2/m", "property": "phonon spectrum", "method": {"name": "harmonic phonons by finite displacements in r²SCAN", "program": "The DFT code for the forces and phonopy 4.13 for the interpolation, with our own scripts for the force constants and sums", "known_error": "In our tests of r²SCAN on insulators without moments, the highest optical frequency at Γ, without any longitudinal shift, was typically 1.3% from the measured one (91 crystals) and the entropy at 298 K 1.2% (62), with nine in ten within about 6 and 4%, but one soft polar mode was 30% too low."}, "notes": ["The force constants are from frozen waves at 6 distinct wavevectors, on a superlattice that is at least 10 Å across.", "The LO–TO splitting is from Born charges and ε∞ found by perturbation theory with r²SCAN.", "The optical frequencies at Γ are without the shift of the longitudinal modes.", "The sums over the modes are given whether or not the crystal survives to each temperature, and leave out anharmonicity and thermal expansion.", "An instability between the calculated wavevectors could be missed, as could a weak one to a uniform strain.", "The Debye temperature is that of a Debye spectrum with the same mean frequency, and can lie far from the usual one, which rests on the sound waves.", "The dispersion's lines are in the reciprocal axes of the conventional cell, and run from Γ up to the wave that doubles the primitive cell. A point with * is interpolated, which is least sure for the lowest branches, and can make a real mode imaginary. At ζ = 0 the longitudinal modes have their shift for that direction.", "Wavevectors q are in the reciprocal axes of the conventional cell.", "The values leave out spin–orbit coupling.", "The remaining notes are on the crystal's structure and ground state.", "The gap in r²SCAN is typically 20 to 30% too narrow, by our tests."], "structure": {"cell": {"a": 11.362, "b": 6.349, "c": 5.335, "beta": 110.6}, "sites": [["Ca", "4i", 0.2803, 0, 0.8453], ["Sn", "2a", 0, 0, 0], ["Sn", "4h", 0, 0.2619, 0.5], ["O", "4i", 0.1013, 0, 0.4136], ["O", "4i", 0.392, 0, 0.5585], ["O", "8j", 0.1089, 0.2206, 0.8972]], "relaxed_in": "r²SCAN", "starting_structure": "a calculated one from the Materials Project"}, "values": {"has_imaginary_modes": false, "highest_frequency_cm-1": 661, "optical_frequencies_at_gamma_cm-1": [121, 140, 156, 172, 193, 201, 207, 216, 227, 235, 238, 269, 284, 300, 307, 307, 351, 352, 369, 388, 390, 444, 451, 467, 473, 483, 500, 521, 535, 544, 554, 556, 580, 599, 616, 629], "highest_longitudinal_frequency_at_gamma_cm-1": 661, "frequencies_at_zone_boundary_cm-1": {"q = (1, 0, 0)": [57, 60, 122, 126, 134, 162, 169, 172, 181, 201, 210, 220, 250, 257, 268, 274, 291, 304, 314, 343, 352, 383, 387, 399, 429, 451, 466, 493, 496, 504, 536, 540, 542, 562, 583, 588, 618, 640, 647], "q = (1/2, 1/2, 1/2)": [77, 104, 111, 117, 148, 154, 164, 173, 179, 200, 220, 223, 241, 244, 269, 270, 290, 291, 334, 341, 350, 373, 393, 415, 462, 464, 474, 493, 509, 510, 515, 543, 557, 558, 583, 588, 618, 624, 637], "q = (1/2, 1/2, 0)": [79, 81, 97, 135, 136, 145, 171, 177, 206, 210, 217, 220, 239, 243, 265, 266, 279, 287, 343, 346, 353, 384, 390, 422, 438, 468, 472, 486, 506, 524, 533, 533, 547, 580, 589, 594, 602, 627, 637], "q = (1, 0, 1/2)": [87, 95, 97, 114, 134, 147, 167, 170, 178, 186, 202, 226, 244, 246, 263, 285, 303, 312, 318, 349, 355, 372, 379, 407, 429, 473, 476, 481, 502, 511, 517, 532, 549, 552, 591, 599, 599, 629, 654], "q = (0, 0, 1/2)": [95, 97, 99, 106, 120, 159, 162, 176, 181, 203, 226, 238, 240, 243, 246, 276, 299, 307, 316, 344, 352, 365, 382, 404, 429, 473, 478, 512, 512, 517, 524, 537, 543, 567, 587, 594, 605, 628, 637]}, "dispersion_cm-1": {"(ζ, 0, 0)": {"ζ = 0": [0, 0, 0, 121, 140, 156, 172, 193, 202, 207, 216, 235, 238, 264, 280, 284, 300, 307, 324, 351, 355, 369, 388, 390, 444, 451, 467, 473, 500, 514, 521, 544, 554, 556, 580, 580, 616, 629, 655], "ζ = 1/2*": [37, 42, 86, 126, 134, 158, 173, 185, 190, 199, 210, 229, 247, 264, 270, 283, 295, 311, 311, 347, 352, 378, 388, 395, 435, 450, 467, 480, 497, 514, 527, 541, 551, 559, 581, 584, 617, 633, 652], "ζ = 1": [57, 60, 122, 126, 134, 162, 169, 172, 181, 201, 210, 220, 250, 257, 268, 274, 291, 304, 314, 343, 352, 383, 387, 399, 429, 451, 466, 493, 496, 504, 536, 540, 542, 562, 583, 588, 618, 640, 647]}, "(0, ζ, 0)": {"ζ = 0": [0, 0, 0, 121, 140, 156, 172, 193, 201, 207, 219, 227, 235, 238, 269, 284, 300, 307, 322, 351, 352, 369, 388, 440, 444, 451, 473, 483, 500, 510, 535, 544, 554, 556, 574, 599, 616, 629, 644], "ζ = 1/2*": [68, 82, 106, 127, 135, 150, 172, 177, 201, 212, 212, 225, 235, 247, 267, 268, 279, 286, 343, 345, 352, 383, 391, 422, 441, 467, 475, 484, 506, 522, 530, 537, 546, 576, 592, 599, 599, 626, 639], "ζ = 1": [57, 60, 122, 126, 134, 162, 169, 172, 181, 201, 210, 220, 250, 257, 268, 274, 291, 304, 314, 343, 352, 383, 387, 399, 429, 451, 466, 493, 496, 504, 536, 540, 542, 562, 583, 588, 618, 640, 647]}, "(0, 0, ζ)": {"ζ = 0": [0, 0, 0, 121, 140, 156, 172, 193, 206, 207, 216, 235, 236, 238, 273, 284, 300, 307, 316, 351, 363, 369, 390, 419, 444, 451, 467, 473, 500, 521, 527, 537, 554, 556, 580, 599, 616, 629, 652], "ζ = 1/4*": [52, 56, 99, 125, 127, 138, 166, 178, 188, 216, 229, 233, 235, 247, 254, 281, 304, 305, 317, 347, 352, 379, 381, 409, 437, 461, 472, 487, 506, 523, 528, 537, 544, 564, 585, 590, 618, 628, 643], "ζ = 1/2": [95, 97, 99, 106, 120, 159, 162, 176, 181, 203, 226, 238, 240, 243, 246, 276, 299, 307, 316, 344, 352, 365, 382, 404, 429, 473, 478, 512, 512, 517, 524, 537, 543, 567, 587, 594, 605, 628, 637]}}, "density_of_states": {"bin_width_cm-1": 40, "percent_of_modes": [0, 2, 7, 6, 8, 9, 8, 6, 6, 6, 4, 7, 8, 8, 7, 6, 2]}, "mean_frequency_cm-1": 353, "mean_frequency_by_element_cm-1": {"Ca": 220, "Sn": 210, "O": 440}, "debye_temperature_of_the_mean_frequency_K": 678, "widest_gap_cm-1": 0, "zero_point_energy_meV_per_atom": 65.7, "vibrational_free_energy_meV_per_atom": {"50 K": 66, "100 K": 64, "200 K": 56, "298 K": 40, "600 K": -44, "1000 K": -211}, "vibrational_entropy_J_per_K_mol_atoms": {"50 K": 1.0, "100 K": 4.2, "200 K": 11.8, "298 K": 18.7, "600 K": 33.8, "1000 K": 46.0}, "isochoric_heat_capacity_J_per_K_mol_atoms": {"50 K": 2.4, "100 K": 7.3, "200 K": 15.1, "298 K": 19.2, "600 K": 23.2, "1000 K": 24.3}, "isochoric_specific_heat_at_298_K_J_per_g_K": 0.443, "mean_on_site_force_constant_N_per_m": {"Ca": 127, "Sn": 434, "O": 202}, "rms_displacement_along_one_axis_at_298_K_Å": {"Ca": 0.079, "Sn": 0.065, "O": 0.08}, "rms_displacement_along_one_axis_at_0_K_Å": {"Ca": 0.046, "Sn": 0.031, "O": 0.054}, "rms_displacement_by_axis_at_298_K_Å": {"Ca": {"a": 0.075, "b": 0.078, "c": 0.083}, "Sn": {"a": 0.071, "b": 0.061, "c": 0.061}, "O": {"a": 0.08, "b": 0.078, "c": 0.08}}}, "ground_state": {"method": "r²SCAN", "program": "dft", "energy_above_hull_meV_per_atom": 17, "magnetic_order": "none"}, "notes_on_the_results": {"notes": ["The zone's boundary is listed only where a wave doubles the cell. The softest mode there has 76% of its kinetic energy on Sn and 22% on O, and moves the atoms mostly along b.", "The spectrum has no gap wider than 6 cm⁻¹."]}, "run_times": {"this_property": ["r²SCAN single point, 27 runs (13 atoms, 128 k-points): 16 to 48 s each on 4 vCPUs (AMD EPYC), summing to 13 min.", "r²SCAN single point, 79 runs (26 atoms, 64 k-points): 13 to 23 s each on 16 vCPUs (AMD EPYC), summing to 24 min.", "r²SCAN DFPT permittivity and Born charges with their ground state (13 atoms, 60 k-points, further k-points of its own for the field's response): 8 s on 16 vCPUs (AMD EPYC).", "phonopy, phonon spectrum and thermal properties from given force constants (13 atoms): 6 s on 4 vCPUs (AMD EPYC).", "phonopy, phonon density of states from given force constants (13 atoms): 4 s on 4 vCPUs (AMD EPYC).", "phonopy, phonon dispersion from given force constants (13 atoms): 2 s on 4 vCPUs (AMD EPYC).", "Together these used 7.2 vCPU-hours."]}}